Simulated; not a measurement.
{"formula": "Eu3Ga4Ge6", "space_group": "C2/m", "property": "magnetic ground state among collinear orders", "method": {"name": "r²SCAN", "program": "dft", "known_error": "On compounds whose moments are Eu's in our tests, it told rightly whether a magnet has a net moment or is an antiferromagnet in 40 of 65, gave a net moment to 25 of the 51 antiferromagnets, and gave moments to all 6 that have no magnetic order. Its competing phases and elements may have used any of our builds. Put on one zero, their energies agreed within 0.13 meV per atom in nine of ten, but about one magnetic run in fifty ended in another state."}, "notes": ["The moments are spins alone, and a site's is that within a sphere whose radius is about 0.4 of its atom's shortest bond.", "A label such as Eu1 counts that element's sites, in the structure's order.", "The polarisation is averaged over about 0.1 eV.", "Eu's filled 4f levels lie too high, and can add states of one spin at the Fermi level, so the polarisation may be far too large.", "r²SCAN puts Eu's filled 4f levels too high, which narrows the gap of a compound of divalent Eu or closes it, and its volume can be 5% too small.", "r²SCAN can choose the wrong magnetic order in a metal."], "caution": "Some of these results are doubtful; see the notes after them.", "structure": {"cell": {"a": 24.106, "b": 4.314, "c": 10.915, "beta": 91.51}, "sites": [["Eu", "4i", 0.0228, 0, 0.3343], ["Eu", "4i", 0.144, 0, 0.6014], ["Eu", "4i", 0.3258, 0, 0.9554], ["Ga", "4i", 0.0767, 0, 0.0845], ["Ga", "4i", 0.2586, 0, 0.2429], ["Ga", "4i", 0.3616, 0, 0.6201], ["Ga", "4i", 0.4341, 0, 0.2256], ["Ge", "4i", 0.1055, 0, 0.8651], ["Ge", "4i", 0.1521, 0, 0.2615], ["Ge", "4i", 0.2093, 0, 0.8552], ["Ge", "4i", 0.2734, 0, 0.4734], ["Ge", "4i", 0.4471, 0, 0.4645], ["Ge", "4i", 0.4765, 0, 0.8971]], "relaxed_in": "r²SCAN", "starting_structure": "a measured one from the Crystallography Open Database"}, "values": {"magnetic_order": "ferromagnetic", "kind_of_order_is_decided_in_this_method": false, "net_moment_μB_per_formula_unit": 20.9, "magnetisation_T": 0.86, "site_moments_μB": {"Eu1": 6.79, "Eu2": 6.79, "Eu3": 6.81}, "spin_polarisation_at_fermi_level_percent": 49, "list_of_orders": [{"order": "parallel spins", "energy_meV_per_magnetic_atom": 0}, {"order": "spins opposed in none of the Eu1–Eu1 pairs at 3.81 Å, none of the Eu1–Eu2 pairs at 4.07 Å, all of the Eu3–Eu3 pairs at 4.38 Å and none of the Eu2–Eu3 pairs at 5.33 Å", "energy_meV_per_magnetic_atom": 1.8}, {"order": "spins opposed in all of the Eu1–Eu1 pairs at 3.81 Å, none of the Eu1–Eu2 pairs at 4.07 Å, none of the Eu3–Eu3 pairs at 4.38 Å and none of the Eu2–Eu3 pairs at 5.33 Å", "energy_meV_per_magnetic_atom": 2.0}]}, "ground_state": {"method": "r²SCAN", "program": "dft", "energy_above_hull_meV_per_atom": 0}, "notes_on_the_results": {"notes": ["By their coarse meshes of k-points, the list's energies can be several meV off.", "The magnetic order is undecided, since the lowest states are too close to rank with confidence. One of them has opposed spins and no net moment, and the values are for another.", "This is the lowest state found from 45 collinear starts. The list's distances and energies, per Eu, are from rougher runs with fewer k-points, on the structure relaxed from parallel spins. With the full k-points, and relaxed only where that promised a gain, the best other state lies 1.8 meV per Eu higher. The list leaves out further states, from +2.1 up."]}}